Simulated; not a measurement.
{"formula": "HgZnTe2", "space_group": "P-4m2", "property": "surface energy and band edges", "of": {"face": "(0 0 1)", "termination": "half a plane of Hg, with Te at 1.72 Å beneath it as cut"}, "method": {"name": "r²SCAN+rVV10 on a slab, with HSE06 for the band edges that are marked so", "program": "dft", "known_error": "In our tests on ten faces, ionisation energies were on average 0.4 eV off in HSE06 and 0.8 in r²SCAN, and up to 1.1 and 1.7 too low (MgO), and seven faces' affinities 0.3 and 0.4 eV off on average, and up to 0.9 and 1.2; the surface energy is untested."}, "notes": ["The cut leaves half of one plane on each side, and a face that ends in a whole plane can have very different values.", "The cut breaks 10.1 Hg–Te (2.81 Å) bonds per nm², for the two new faces together.", "The slab is bare and stoichiometric. A learned potential (PET-OMat) chose its cut and starting positions, from which r²SCAN+rVV10 relaxed it, with its middle held. A reconstruction may have been missed.", "The remaining notes are on the crystal's structure and ground state.", "The ground state's two gaps alone don't show whether spin–orbit coupling has inverted the bands.", "Without spin–orbit coupling, a narrow gap in r²SCAN+rVV10 of a compound of Sb, Te, Hg or Tl can be too wide as well as too narrow.", "With spin–orbit coupling a gap in r²SCAN+rVV10 is usually too narrow, unless the bands are inverted, so it needn't be nearer the real one than the gap without."], "caution": "Some of these results are doubtful; see the notes after them.", "structure": {"cell": {"a": 4.439, "c": 6.341}, "sites": [["Hg", "1a", 0, 0, 0], ["Zn", "1c", 0.5, 0.5, 0.5], ["Te", "2g", 0, 0.5, 0.2717]], "relaxed_in": "r²SCAN+rVV10", "starting_structure": "a calculated one from the Materials Project", "slab": {"atoms": 24, "thickness_A": 19.0, "surface_cell": {"a": 6.28, "b": 6.28, "gamma": 90.0}}}, "values": {"surface_energy_J_per_m2": 0.31, "ionisation_energy_eV": 4.9, "electron_affinity_eV": 4.39, "ionisation_energy_hse06_eV": 5.11, "electron_affinity_hse06_eV": 4.14, "gap_at_face_eV": 0.51, "tensile_surface_stress_averaged_over_directions_N_per_m": 0.2, "outer_atoms_move_out_from_slab_middle_A": {"Hg": -1.32}}, "ground_state": {"method": "r²SCAN+rVV10", "program": "dft", "energy_above_hull_meV_per_atom": 11, "magnetic_order": "none"}, "notes_on_the_results": {"notes": ["Relaxing moves Hg atoms by up to 1.3 Å, so the values are of a face that has rearranged, and may no longer end as it was cut.", "The values leave out spin–orbit coupling, which takes the crystal's gap from 0.51 to 0.26 eV, and can move both band edges. If it inverts the bands, the real face may have states that cross the gap.", "The remaining notes are on the crystal's structure and ground state.", "Another structure of this formula, one built by analogy in space group I-42d, lies 8 meV per atom below the crystal."]}, "run_times": {"this_property": ["The learned potential PET-OMat, first guess at the structure, which DFT may not use (4 atoms): 9 s on 4 vCPUs (AMD EPYC).", "The learned potential PET-OMat, screening and relaxations of candidate slabs, 3 runs (at most 128 atoms): from 47 s (1 face) to 2.3 min (12 faces) on 16 vCPUs, summing to 4.0 min.", "r²SCAN+rVV10 relaxation in a fixed cell, 8 runs (cell with vacuum): from 20 s (16 atoms, 16 k-points, 5 steps) to 73 s (48 atoms, 10 k-points, 6 steps) on 16 vCPUs (AMD EPYC), summing to 5.5 min.", "r²SCAN+rVV10 single point, 8 runs: from 11 s (4 atoms, 280 k-points) to 33 s (28 atoms, 6 k-points, cell with vacuum) on 4 vCPUs (AMD EPYC), summing to 2.6 min.", "r²SCAN+rVV10 single point, 9 runs (cell with vacuum): from 16 s (16 atoms, 35 k-points) to 59 s (48 atoms, 21 k-points) on 16 vCPUs (AMD EPYC), summing to 4.6 min.", "r²SCAN+rVV10 single point with band energies, 4 runs (cell with vacuum): from 32 s (24 atoms, 25 k-points, bands at 10 k-points) to 2.2 min (48 atoms, 21 k-points, bands at 21 k-points) on 16 vCPUs (AMD EPYC), summing to 5.0 min.", "r²SCAN+rVV10 single point with band energies, 2 runs (4 atoms, bands at 1 k-point): 7 s (108 k-points) and 9 s (245 k-points) on 4 vCPUs (AMD EPYC).", "HSE06 single point (4 atoms, 108 k-points): 11 s on 16 vCPUs (AMD EPYC).", "HSE06 single point, 4 runs (cell with vacuum): from 35 s (16 atoms, 9 k-points) to 3.2 min (32 atoms, 8 k-points) on 16 vCPUs (AMD EPYC), summing to 7.6 min.", "Together these used 7.3 vCPU-hours.", "These runs were for 4 cuts of its faces together."]}}